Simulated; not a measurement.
{"formula": "Ca6HfO8", "space_group": "Fm-3m", "property": "point defect", "of": {"defect": "O vacancy", "site": ["O", "24e", 0.2202, 0, 0]}, "method": {"name": "HSE06 supercell at one k-point, with the atoms held where r²SCAN left them after a search in PBEsol, and corrected for its size", "program": "VASP 6.6.1, with our DFT code for the band gap and the permittivities, and pydefect 0.10.1 for the correction", "known_error": "Seven anion vacancies' levels were 0.5 eV from measured ones on average."}, "notes": ["The remaining notes are on the crystal's structure and ground state.", "The gap in r²SCAN is typically 20 to 30% too narrow, by our tests."], "caution": "Some of these results are doubtful; see the notes after them.", "structure": {"cell": {"a": 9.529}, "sites": [["Ca", "24d", 0, 0.25, 0.25], ["Hf", "4a", 0, 0, 0], ["O", "8c", 0.25, 0.25, 0.25], ["O", "24e", 0.2202, 0, 0]], "relaxed_in": "r²SCAN", "starting_structure": "a calculated one from the Materials Project"}, "values": {"host_band_gap_eV": 5.85, "stable_charges": [2, 1, 0], "further_charges_may_be_stable": true, "transition_levels": [{"charges": "+2/+1", "above_valence_band_eV": 2.82, "below_conduction_band_eV": 3.02}, {"charges": "+1/0", "above_valence_band_eV": 4.21, "below_conduction_band_eV": 1.64}]}, "ground_state": {"method": "r²SCAN", "program": "our DFT code", "energy_above_hull_meV_per_atom": 12, "magnetic_order": "none"}, "notes_on_the_results": {"notes": ["Charges from +2 to 0 were calculated, in a supercell of 60 atoms whose images lie 9.5 Å apart. There, at one mean-value k-point, away from Γ, VASP relaxed six defect structures with PBEsol, and then, with r²SCAN, the best at each charge that the defect held. A relaxation stops, often at its first step in the second functional, once it is predicted to gain under 4 meV more in the first or 8 meV in the second, and that gain is counted. One that runs out of steps may have up to 50 meV left. The size correction (after Kumagai and Oba) uses a static permittivity of 12.4. Of two sites it is on the one that is lowest at a charge of +2, by 1.13 eV in PBEsol. Its other charges were started only there, and on another site its levels may differ.", "VASP then ran HSE06 on three of the defect's structures and on the perfect cell, with the atoms held. Those are the states that were stable in r²SCAN or might become so, and the hybrid hasn't tested any other charge. The valence-band top is the perfect cell's highest level, moved by r²SCAN's step from its k-point to the true top, and the gap of 5.8 eV is HSE06's by our DFT code. These values leave out spin–orbit coupling, which narrows the ground state's gap by 0.04 eV.", "As the Fermi level rises through the gap, the defect's charge goes from +2 to +1, then 0. (+2/+1) lies 2.82 eV above the valence-band top and 3.02 eV below the conduction-band bottom. (+1/0) lies 4.21 eV above the valence-band top and 1.64 eV below the conduction-band bottom. No negative state was found to be stable in the gap.", "Counting from the valence-band top, the study from r²SCAN's energies, in the same gap, has (+2/+1) at 2.75 eV; (+1/0) at 4.23 eV.", "At a charge of +2, its nearest Hf (at first 2.10 Å away) moves about 0.25 Å outwards, and its 4 nearest Ca (at first 2.40 Å away) move about 0.2 Å outwards. At a charge of +1, with one unpaired electron and 31% of the atoms' spin on one Hf, its nearest Hf (at first 2.10 Å away) moves about 0.15 Å outwards, and its 4 nearest Ca (at first 2.40 Å away) move about 0.1 Å outwards. At a charge of 0, its nearest Hf (at first 2.10 Å away) moves about 0.05 Å outwards, and its 4 nearest Ca (at first 2.40 Å away) move about 0.05 Å outwards.", "No run was made at a negative charge, since the search stops where PBEsol shows no level of the defect's own for more electrons, so such a state isn't ruled out.", "HSE06 often makes so wide a gap too narrow, by a few tenths of an eV or, in the widest, by over 2 eV, so levels may lie further from one edge or both than is given, and one just inside the true gap may be missed."]}, "run_times": {"this_property": ["Our DFT code, r²SCAN single point (15 atoms, 4×4×4 k-mesh): 7 s on 4 vCPUs (AMD EPYC).", "Our DFT code, HSE06 single point (15 atoms, 3×3×3 k-mesh): 24 s on 16 vCPUs (AMD EPYC).", "Our DFT code, r²SCAN single point with band energies (15 atoms, 5×5×5 k-mesh, bands at 4 k-points): 7 s on 4 vCPUs (AMD EPYC).", "Our DFT code, r²SCAN DFPT Γ-point phonons, permittivity and Born charges with their ground state (15 atoms, 4×4×4 k-mesh, further k-points of its own for the field's response): 23 s on 16 vCPUs (AMD EPYC).", "pydefect, finite-size charge corrections, 8 runs: 2 s each on 4 vCPUs, summing to 16 s.", "Its runs, timed or not, include those on the perfect crystal, and the semilocal search for the defect's structures."]}}